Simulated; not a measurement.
{"formula": "Zn(NO3)2·2H2O", "space_group": "P2_1/c", "property": "orbital make-up of the electronic states", "method": {"name": "r²SCAN+rVV10, with Löwdin's projections of the states", "program": "our DFT code", "known_error": "In our tests on 61 crystals, our DFT code and VASP agreed within 0.05 eV on a centre and 1 point on a share nine times in ten, but another choice of orbitals often changes a share by 10 to 60% of itself, and typically moves a centre by 0.1 eV, or by 0.3 for an early metal's d and 0.7 for a metal's p."}, "notes": ["Our DFT code projects the states on free atoms' orbitals, made orthogonal by Löwdin's method, and our own script averages over energy, so counts and shares are approximate.", "A shell's centre is the mean energy of the middle 80% of its filled states, over all its element's atoms, and its marks are the means around their 10% and 90% points. Its count includes its share of the bonds, so a formally empty shell has one too.", "What a shell has below the lowest energy that is counted, as in the 2s bands of N, O and F, is left out, so its count can be short.", "In our tests against measurement (in arXiv:1505.05245 and arXiv:2007.11150), r²SCAN put the d states of Zn and Cd 1.6 to 3.2 eV too high.", "Energies are from the valence-band top, and states are counted down to −12 eV, or −17 for Zn 3d. A shell may have gaps between its marks, so its centre is a mean and needn't be a level. Weight in a distant band can pull a mark far out, and the centre too.", "The shares of the highest filled and the lowest empty state are means over any states that are degenerate with them. Those within 0.3 eV can differ, since a flatter band nearby can outweigh that state.", "The rest of the states lies in shells that aren't named, such as most elements' outer s, or in no orbital, as between the atoms. Most metals' empty p shells aren't projected on, so their neighbours' counts and shares take in part of that weight.", "The remaining notes are on the crystal's structure and ground state.", "The gap in r²SCAN+rVV10 is typically 20 to 30% too narrow, by our tests."], "values": {"filled_shells": {"Zn 3d": {"electrons_per_atom": 10.0, "centre_eV": -4.04, "lower_mark_eV": -5.2, "upper_mark_eV": -2.2}, "N 2p": {"electrons_per_atom": 1.8, "centre_eV": -7.88, "lower_mark_eV": -8.4, "upper_mark_eV": -7.1}, "H 1s": {"electrons_per_atom": 0.4, "centre_eV": -7.13, "lower_mark_eV": -8.7, "upper_mark_eV": -4.3}, "O 2p": {"electrons_per_atom": 4.7, "centre_eV": -3.58, "lower_mark_eV": -8.3, "upper_mark_eV": -0.8}}, "shares_within_0.3_eV_of_the_valence_band_top_percent": {"O 2p": 91, "Zn 3d": 8, "the rest": 1}, "shares_within_0.3_eV_of_the_conduction_band_bottom_percent": {"O 2p": 56, "N 2p": 38, "H 1s": 1, "the rest": 4}, "shares_of_the_highest_filled_state_percent": {"O 2p": 92, "Zn 3d": 8}, "shares_of_the_lowest_empty_state_percent": {"O 2p": 54, "N 2p": 37, "H 1s": 3, "the rest": 6}}, "structure": {"cell": {"a": 5.576, "b": 5.899, "c": 8.421, "beta": 89.32}, "sites": [["Zn", "2a", 0, 0, 0], ["N", "4e", 0.2541, 0.148, 0.6979], ["H", "4e", 0.2056, 0.6665, 0.892], ["H", "4e", 0.4118, 0.7197, 0.4837], ["O", "4e", 0.0486, 0.1111, 0.7577], ["O", "4e", 0.2406, 0.7552, 0.4908], ["O", "4e", 0.266, 0.2364, 0.07], ["O", "4e", 0.4365, 0.0764, 0.7584]], "relaxed_in": "r²SCAN+rVV10", "starting_structure": "a measured one from the Crystallography Open Database"}, "ground_state": {"method": "r²SCAN+rVV10", "program": "our DFT code", "energy_above_hull_meV_per_atom": 0, "magnetic_order": "none"}, "notes_on_the_results": {"notes": ["The remaining notes are on the crystal's structure and ground state.", "Its volume ends 6% smaller than in the measured structure from which it began. The calculation leaves out thermal and zero-point expansion."]}, "run_times": {"this_property": ["Our DFT code, r²SCAN+rVV10 single point with density of states (30 atoms, 75 k-points, 700-point k-mesh for the density of states): 35 s on 16 vCPUs (AMD EPYC)."]}}